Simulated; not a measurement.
{"formula": "Ca2Cu3Zn2", "space_group": "C2/m", "property": "relaxed structure and formation energy", "method": {"name": "r²SCAN", "program": "dft", "known_error": "On alloys and other crystals with few anions or none in our tests, it missed measured formation enthalpies by 0.05 eV per atom and volumes by 1.5% on average. Its competing phases and elements may have used any of our builds. Put on one zero, their energies agreed within 0.13 meV per atom in nine of ten, but about one magnetic run in fifty ended in another state."}, "notes": ["A learned potential took the relaxation's first steps, and DFT finished it. No distortion of lower symmetry was looked for, except any that an order of spins or orbitals brings, so the crystal may be unstable against one.", "The hull is built from a list of measured and predicted phases of these elements, in the same method. Most of those were relaxed by a learned potential and then loosely by DFT, which in a few left the potential's cell as it was.", "In our tests the cohesive energies of 22 transition metals missed by 0.4 eV per atom on average, and a compound carries its elements' errors in proportion.", "The states at the Fermi level are averaged over about 0.1 eV.", "A label such as Cu1 counts that element's sites, in the structure's order.", "The formation energy is relative to fcc Ca, fcc Cu and hcp Zn.", "Our list of phases has no other structure of this formula, so none was compared."], "values": {"formation_energy_eV_per_atom": -0.157, "energy_above_hull_meV_per_atom": 47, "cohesive_energy_eV_per_atom": 2.84, "band_gap_eV": 0.0, "states_at_fermi_level_per_eV_per_atom": 0.43, "unenhanced_sommerfeld_coefficient_mJ_per_K2_per_mol_of_atoms": 1.0, "density_g_per_cm3": 5.1, "volume_Å3_per_atom": 18.67, "magnetic_order": "none", "dimensions_of_bonding": 3, "is_polar": false, "nearest_neighbours_Å": {"Cu–Zn": 2.47, "Ca–Zn": 2.96}, "neighbours": {"Ca": "4 Zn (1 at 2.96, 2 at 3.09 and 1 at 3.15 Å), 8 Cu at 2.98 to 3.42 Å and 3 Ca (1 at 3.36 and 2 at 3.74 Å)", "Cu1": "4 Zn at 2.47 Å, 2 Cu at 2.65 Å and 6 Ca (4 at 3.35 and 2 at 3.42 Å) [icosahedron]", "Cu2": "3 Zn (2 at 2.47 and 1 at 2.52 Å), 3 Cu (2 at 2.63 and 1 at 2.65 Å) and 5 Ca (1 at 2.98, 2 at 3.14 and 2 at 3.40 Å)", "Zn": "5 Cu (4 at 2.47 and 1 at 2.52 Å), 1 Zn at 2.89 Å and 4 Ca (1 at 2.96, 2 at 3.09 and 1 at 3.15 Å)"}, "lowest_mixture_of_other_formulas": [{"formula": "Ca3Cu4Zn2", "space_group": "C2/m", "share_of_atoms": 0.429, "formation_energy_eV_per_atom": -0.188, "structure_is_from": "OQMD"}, {"formula": "CaCu5", "space_group": "P6/mmm", "share_of_atoms": 0.286, "formation_energy_eV_per_atom": -0.115, "structure_is_from": "the Materials Project"}, {"formula": "CaZn2", "space_group": "Imma", "share_of_atoms": 0.286, "formation_energy_eV_per_atom": -0.318, "structure_is_from": "the Materials Project"}], "energy_above_that_mixture_meV_per_atom": 47}, "structure": {"cell": {"a": 10.568, "b": 3.994, "c": 6.99, "beta": 117.65}, "sites": [["Ca", "4i", 0.3654, 0, 0.2465], ["Cu", "2a", 0, 0, 0], ["Cu", "4i", 0.1589, 0, 0.4252], ["Zn", "4i", 0.3693, 0, 0.7982]], "relaxed_in": "r²SCAN", "before_relaxation": {"source": "a calculated one from the Alexandria database", "space_group": "C2/m", "cell": {"a": 10.539, "b": 4.085, "c": 7.017, "beta": 117.03}, "sites": [["Ca", "4i", 0.3635, 0, 0.2451], ["Cu", "2a", 0, 0, 0], ["Cu", "4i", 0.1547, 0, 0.4254], ["Zn", "4i", 0.3682, 0, 0.7974]]}}, "notes_on_the_results": {"notes": ["No lower state came from starting with parallel spins."]}, "run_times": {"relaxation_and_ground_state": ["The learned potential PET-MAD, first guess at the structure, which DFT may not use (7 atoms): 12 s on 4 vCPUs (AMD EPYC).", "r²SCAN single point, 4 runs (7 atoms): from 11 s (240 k-points, light settings) to 20 s (240 k-points, spin-polarised, light settings) on 4 vCPUs (AMD EPYC), summing to 63 s.", "r²SCAN single point (7 atoms, 756 k-points): 11 s on 16 vCPUs (AMD EPYC).", "r²SCAN relaxation, 2 runs (7 atoms): 11 s (288 k-points, 5 steps) and 18 s (756 k-points, 4 steps) on 16 vCPUs (AMD EPYC).", "r²SCAN single point with band energies (7 atoms, 360 k-points, bands at 432 k-points): 17 s on 16 vCPUs (AMD EPYC).", "Together these used 20 vCPU-minutes."]}}